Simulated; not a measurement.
{"formula": "Ba3Sn2O7", "space_group": "I4/mmm", "property": "point defect", "of": {"defect": "interstitial Sn"}, "method": {"name": "DD-RSH-CAM supercell at one k-point, with the atoms held where r²SCAN left them after a search in PBEsol, and corrected for its size", "program": "VASP 6.6.1, with our DFT code for the band gap and the permittivities, and pydefect 0.10.1 for the correction"}, "notes": ["Charges from +4 to 0 were calculated, in a supercell of 108 atoms whose images lie 12.4 Å apart. There, at one mean-value k-point, away from Γ, VASP relaxed 18 defect structures with PBEsol, and then, with r²SCAN, the best at each charge that the defect held. A relaxation stops, often at its first step in the second functional, once it is predicted to gain under 4 meV more in the first or 8 meV in the second, and that gain is counted. One that runs out of steps may have up to 50 meV left. The size correction (after Kumagai and Oba) uses a static permittivity of 14.0 to 18.8 by axis.", "VASP then ran DD-RSH-CAM on four of the defect's structures and on the perfect cell, with the atoms held. Those are the states that were stable in r²SCAN or might become so, and the hybrid hasn't tested any other charge. The valence-band top is the perfect cell's highest level, moved by r²SCAN's step from its k-point to the true top, and the gap of 4.8 eV is DD-RSH-CAM's by our DFT code. These values leave out spin–orbit coupling, which hardly changes the ground state's gap. DD-RSH-CAM's share of exact exchange falls from 100% at short range to 24% at long range, which is the inverse of the crystal's electronic permittivity, and is half way between at 0.3 Å.", "Only its likeliest places were calculated, so a lower one may have been missed. Only the nearest neighbours are listed, so longer bonds may be left out.", "The remaining notes are on the crystal's structure and ground state.", "The gap in r²SCAN is typically 20 to 30% too narrow, by our tests."], "caution": "Some of these results are doubtful; see the notes after them.", "structure": {"cell": {"a": 4.148, "c": 21.564}, "sites": [["Ba", "2a", 0, 0, 0], ["Ba", "4e", 0, 0, 0.1853], ["Sn", "4e", 0, 0, 0.4038], ["O", "2b", 0, 0, 0.5], ["O", "4e", 0, 0, 0.3084], ["O", "8g", 0, 0.5, 0.0952]], "relaxed_in": "r²SCAN", "starting_structure": "a calculated one from the Open Quantum Materials Database"}, "values": {"host_band_gap_eV": 4.84, "stable_charges": [4, 2, 1, 0], "further_charges_may_be_stable": true, "transition_levels": [{"charges": "+4/+2", "above_valence_band_eV": 3.17, "below_conduction_band_eV": 1.67}, {"charges": "+2/+1", "above_valence_band_eV": 4.77, "below_conduction_band_eV": 0.07, "kind": "shallow donor"}, {"charges": "+1/0", "above_valence_band_eV": 4.82, "below_conduction_band_eV": 0.02, "kind": "shallow donor"}]}, "ground_state": {"method": "r²SCAN", "program": "our DFT code", "energy_above_hull_meV_per_atom": 0, "magnetic_order": "none"}, "notes_on_the_results": {"notes": ["As the Fermi level rises through the gap, the defect's charge goes from +4 to +2, then +1, then 0. (+4/+2) lies 3.17 eV above the valence-band top and 1.67 eV below the conduction-band bottom. It takes more than one electron at once (negative U), and there the charge +3 lies 0.34 eV higher. (+2/+1) is shallow: no deeper state of its electron was found, and a hydrogen-like model with a calculated band mass of 0.37 free-electron masses binds it by roughly 0.07 eV. (+1/0) is shallow: no deeper state of its electron was found, and a hydrogen-like model with a calculated band mass of 0.37 free-electron masses binds it by roughly 0.017 eV. No negative state was found to be stable in the gap.", "Counting from the valence-band top, the study from r²SCAN's energies, in HSE06's gap of 3.5 eV, has (+4/+2) at 2.10 eV; (+2/+1) shallow, about 0.07 eV from the conduction-band bottom by a hydrogen-like model; (+1/0) shallow, about 0.017 eV from the conduction-band bottom by a hydrogen-like model. That puts (+4/+2) 1.44 eV below HSE06's conduction-band bottom.", "At a charge of +2, it has 4 O at 2.37 Å. At a charge of +4, it has 4 O at 1.99 Å.", "In DD-RSH-CAM some of the charge is in a band at a charge of +1, so that state is left out.", "No run was made at a negative charge, since the search stops where PBEsol shows no level of the defect's own for more electrons, so such a state isn't ruled out. No search was made for a distortion that traps its electron on the host's atoms, and one so light is taken to stay free.", "These further numbers aren't settled. A state at a charge of +1 isn't counted, since some of the charge is in a band. If it is counted, then by DD-RSH-CAM's own states, at +4, +3, +2 and +1, (+2/+1) lies 0.19 eV below the conduction-band bottom. The energy of so spread an electron depends on the cell. At its one k-point, the perfect crystal's lowest empty level lies 0.38 eV above the conduction-band bottom, and the electron gains up to 0.36 eV by exchange with itself.", "A shallow level's depth isn't the hybrid's own, since the model takes its mass and permittivity from the study in r²SCAN. In our tests on nine oxides of Zn, Cd or main-group metals, DD-RSH-CAM's gap was always wider than the measured one, by 0.7 eV on average. So this gap may be too wide, and levels may lie nearer one edge or both than is given."], "on_the_method": {"known_error": "This sort of defect wasn't checked systematically, but donors' levels deeper than 0.1 eV were 0.4 eV from measured ones on average, and anion vacancies' 0.2 eV."}}, "run_times": {"this_property": ["Our DFT code, r²SCAN DFPT permittivity and Born charges with their ground state (12 atoms, 100 k-points, further k-points of its own for the field's response): 11 s on 16 vCPUs (AMD EPYC).", "Our DFT code, RPA@r²SCAN dielectric matrix at one q-point with its ground state (12 atoms, 9 k-points, 774 empty bands, 150 eV screening cutoff): 14 s on 16 vCPUs (AMD EPYC).", "Our DFT code, DD-RSH-CAM single point (12 atoms, 64 k-points): 15 min on 16 vCPUs (Intel Xeon).", "Our DFT code, DD-RSH-CAM's screened stand-in single point with band energies (12 atoms, 64 k-points, bands at 1 k-point): 15 min on 16 vCPUs (Intel Xeon).", "Our DFT code, r²SCAN single point (12 atoms, 64 k-points): 6 s on 4 vCPUs (Intel Xeon 6975P-C).", "Our DFT code, HSE06 single point with band energies (12 atoms, 64 k-points, bands at 1 k-point): 16 min on 16 vCPUs (Intel Xeon).", "Our DFT code, r²SCAN single point with band energies (12 atoms, 147 k-points, bands at 4 k-points): 6 s on 4 vCPUs (AMD EPYC).", "Our DFT code, r²SCAN DFPT Γ-point phonons, permittivity and Born charges with their ground state (12 atoms, 100 k-points, further k-points of its own for the field's response): 27 s on 16 vCPUs (AMD EPYC).", "pydefect, finite-size charge corrections, 20 runs: 2 to 3 s each on 4 vCPUs, summing to 46 s.", "Its runs, timed or not, include those on the perfect crystal, and the semilocal search for the defect's structures."]}}